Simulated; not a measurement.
{"formula": "C6H15NO4", "space_group": "P-3", "property": "band gap under pressure", "method": {"name": "r²SCAN+rVV10, from cells of slightly less and more volume with the shape and atoms relaxed, at 0 K", "program": "dft", "known_error": "In our tests of r²SCAN on nine mostly stiff crystals without moments, the gap's dE/d ln V was on average 1.0 eV from the measured one and its dE/dP 7 meV per GPa, though a soft crystal's error per GPa can be many times that."}, "notes": ["Its molecules, chains or layers are only weakly bound to one another, so the modulus, and any slope per GPa, is rough.", "The remaining notes are on the crystal's structure and ground state.", "In a crystal of molecules, the gap in r²SCAN+rVV10 was typically 35 to 45% narrower than by G₀W₀ in our tests."], "values": {"gap_slope_with_pressure_meV_per_GPa": 123, "gap_slope_with_log_volume_eV": -2.21, "least_direct_gap_slope_with_log_volume_eV": -2.31, "hydrostatic_bulk_modulus_GPa": 18.0}, "structure": {"cell": {"a": 8.126, "c": 6.532}, "sites": [["C", "6g", 0.0556, 0.3281, 0.2328], ["C", "6g", 0.1352, 0.5396, 0.2698], ["H", "6g", 0.0464, 0.5864, 0.1934], ["H", "6g", 0.0797, 0.3018, 0.0738], ["H", "6g", 0.1217, 0.2709, 0.3338], ["H", "6g", 0.1397, 0.5695, 0.4331], ["H", "6g", 0.2049, 0.732, 0.825], ["O", "2d", "1/3", "2/3", 0.9775], ["O", "6g", 0.1412, 0.7677, 0.7199], ["N", "2d", "1/3", "2/3", 0.1906]], "relaxed_in": "r²SCAN+rVV10", "starting_structure": "a measured one from the Crystallography Open Database"}, "ground_state": {"method": "r²SCAN+rVV10", "program": "dft", "energy_above_hull_meV_per_atom": 236, "band_gap_eV": 5.94, "magnetic_order": "none"}, "notes_on_the_results": {"notes": ["With 2% less and more volume (steps of 0.02 in ln V), and the shape and atoms relaxed, the pressure changes by +0.39 and −0.33 GPa, which is a bulk modulus of 18.0 GPa. Each 1% of volume changes a by 0.31% and c by 0.38%.", "The r²SCAN+rVV10 gap changes by +44 meV when squeezed and by −44 meV when stretched, so dE/d ln V is −2.21 eV and dE/dP is 122.8 meV per GPa.", "The least direct gap changes by +46 meV when squeezed and by −47 meV when stretched, so its dE/d ln V is −2.31 eV and its dE/dP is 128.6 meV per GPa.", "The remaining notes are on the crystal's structure and ground state.", "Its volume ends 6% smaller than in the measured structure from which it began. The calculation leaves out thermal and zero-point expansion.", "Another structure of this formula, a measured one (COD 7205614) in space group C2, made of separate C₆H₁₃O₂N and H₂O₂ groups, lies 43 meV per atom below the crystal."]}, "run_times": {"this_property": ["r²SCAN+rVV10 relaxation in a fixed cell, 7 runs (52 atoms, 150 k-points): from 7 s (1 step) to 1.8 min (5 steps) on 16 vCPUs, summing to 3.5 min.", "r²SCAN+rVV10 single point with band energies, 3 runs (52 atoms, 36 k-points): from 8 s (bands at 15 k-points) to 14 s (bands at 27 k-points) on 16 vCPUs (Intel Xeon), summing to 31 s.", "Together these used 64 vCPU-minutes."]}}